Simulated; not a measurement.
{"film": "amorphous In–Sn–Zn oxide (In:Sn:Zn = 4:1:1)", "defect": "one H in an oxygen vacancy", "series": "Single H atoms in oxygen vacancies in amorphous In–Sn–Zn oxide (In:Sn:Zn = 4:1:1), from site to site", "method": "Plane-wave PAW DFT in our DFT code, at the one k-point (¼, ¼, ¼) and at the film's own fixed lattice. r²SCAN found the structures, with the middle of a smooth cutoff at 330 eV in the searches and then at 540 eV. HSE06, DD-PBE0 and HISS are single points at those structures, at 510 eV. DD-PBE0 has 1/ε∞ = 0.248 of exact exchange, by the film's calculated ε∞, and HISS is a double range-separated hybrid. An even number of electrons was relaxed without spin, and then tested for a lower magnetic state in r²SCAN, but in the hybrids only at saddles with a narrow gap. \"HSE06, relaxed\" is no single point, but has each structure converged again in HSE06. At each charge DFT relaxed starting structures about the site, and for a full shell that stayed there a learned potential proposed more. The lowest form at the site was taken, which needn't be the lowest in the cell. Where hops were searched, it then settled, step by step, into any lower minimum that it reaches with its electrons kept, either over less than 0.2 eV or, if that minimum is no hop away, by a way no higher than its lowest hop. Values are for the settled form unless they say otherwise. Only forms with the H on metal were searched, and a hydroxyl beside trapped electrons may lie lower, as one did by 1.1 eV in r²SCAN in a cell of amorphous SnO₂. Further electrons count as the defect's if a metal within 4.2 Å of the H has a good share of them, so their trap may be a new bond beside it. Some starts at −1 moved metals, an O or the H by 1 to 3 Å to make room for one, and how fast such a form arises is unknown. The learned potential followed up only the first round of those starts, and only where that gave a new or lower form. A formation energy has the Fermi level at the conduction edge, counts O from ½O₂ and H from ½H₂ at rest, and has Kumagai and Oba's correction for a charge's images. A level (q/q′) is the Fermi level at which those charges tie. Levels are counted from the same method's conduction edge in the perfect cell, with its atoms at rest, so a negative one is in the gap and a positive one in the band. That edge is at Γ, from a 2×2×2 mesh. Electrons that spread over more than a quarter of the atoms are the band's, and give no value. Atoms' shares and charges, lengths and harmonic wavenumbers are r²SCAN's. A free energy adds the ideal gas and three modes for each atom that comes or goes, and no other change in the film's vibrations or edges. To see whether the glass itself had relaxed, each full shell's form was undone, with any missing O put back in the best of up to 25 holes. A form one hop away wasn't, and may include such a gain. It's the end of one of the lowest few hops, and others may end lower. A metal counts as bonded to O and to H within 2.65 and 2.45 Å for In, 2.6 and 2.35 Å for Sn and 2.5 and 2.25 Å for Zn. A bond to O is broken or made if it passes that by 0.15 Å on both sides. Coordinates are in Å from the O, the vacant site, the H or the middle of two H.", "film's_making": "The film is modelled by 6 cubic and periodic cells of 150 atoms, with no surface and no hydrogen of their own. They're fully oxidised (In at +3, Sn at +4, Zn at +2), so no cation dopes them, and they have no carriers. A learned potential cooled each from a melt, at 30 K/ps from 1,900 to 700 K, at no pressure. Its cations began mixed at random, and cells so small can't show whether they would separate. r²SCAN relaxed the cells to zero pressure, though a cube keeps a shear stress, mostly of 1 to 2 GPa, and aged them: it put a vacancy (neutral, and +2) or a proton at each O, or a hydride beside each metal atom, relaxed, undid that and relaxed again, and kept forms that were over 0.04 eV lower with no O–O or metal–metal bond. A wider search can still find lower ones. A sputtered or ALD film isn't made so, and its structure may differ.", "known_errors": "A random sample of defects was repeated, across some tens of amorphous oxides of In or Sn with various other cations. At the same structures, 34 r²SCAN levels differed in VASP by 0.03 eV, and 70 formation energies by 0.05 (root mean squares; 2 and 4% of the gap). From each method's conduction edge, 136 levels lay on average 0.53 eV higher in r²SCAN than in the RPA with G₀W₀'s edge, and 0.38 higher in HSE06 (20 and 14% of G₀W₀'s gap). DD-PBE0's and HISS's differed from the RPA's by 2 and 4% of it (root mean squares), though their gaps are 19 and 23% wider. None of those was a one-electron level, or that of a hydroxyl's own search. The following tests are of the same methods in amorphous In–Ga–Zn oxides, and not in this film. At 34 sites r²SCAN's search was repeated with twice the effort and another seed. Of their 60 forms, 49 kept their energy within 0.05 eV. Seven came out lower, by up to 0.4 eV (about 30% of r²SCAN's gap), and four higher, by up to 0.75. Forms in five compositions were relaxed again in cells eight times as large, in r²SCAN at the lower cutoff and with no new search. Some bare vacancies then gave their electrons to the band, and fell by 0.4 to 1.5 eV (30% of r²SCAN's gap or more), so the small cell can hold forms that a film wouldn't. They were all three neutral ones whose filled level lay within 0.3 eV of the conduction edge, three of 13 from there to 0.7, and seven of nine at +1 within 0.6, but none of 13 deeper forms. With electrons kept at the defect, 39 levels moved by 0.05 eV (root mean square; 4% of that gap), and 81 formation energies by 0.06, but 20 others, in which more than five atoms move over 0.5 Å, by 0.18 (15%). Those tests were made before starts that rearrange the film were added at −1. With about twice the starts, that form's energy then stayed within 0.05 eV at 11 of 16 sites, fell at two, by up to 0.7 eV (about half of r²SCAN's gap), and rose at three, by up to 0.5. In cells eight times as large, 20 forms with two electrons trapped beside one H were relaxed again too. Five of the nine whose filled level lay over r²SCAN's conduction edge or within 0.3 eV of it gave them to the band, but none of 11 deeper ones. With their electrons kept, their levels moved by 0.05 eV (root mean square; 3% of r²SCAN's gap).", "lab_check": "Nothing that this method gives for defects in this film has been checked against measurements. Against six measured amorphous oxides with Sn or Mg, HSE06's gaps were on average 31% too narrow, and HISS's and DD-PBE0's 12 and 15% off (root mean squares). What follows is of the same method in oxides of In, Ga and Zn alone. We found no measured thermodynamic level or formation energy of this defect in an amorphous film, so those and their trends with composition are unchecked. In crystalline ZnO, r²SCAN makes H on an O site a shallow donor, as is observed. Five of hydrogen's harmonic wavenumbers in crystalline ZnO and In₂O₃ were 5.3% from measured ones in r²SCAN (root mean square, with the stretches' anharmonicity taken out), which just misses our bar of 5%. This defect's two were 8% low and 5% high. HSE06's gap of amorphous InGaZnO₄ is 21% under measured ones, and DD-PBE0's and HISS's are 8 to 9% over.", "cell": {"atoms": "In40 Sn10 Zn10 O90", "side_Å": 12.47, "film's_density_g/cm³": 6.72}, "site": "cell 6, site 130 (Sn2Zn2), an O that was chosen at random, apart from its cell's others", "that_O_in_the_perfect_film": {"its_metals_(and_how_many_O_each_has)": "Sn at 2.01 Å (6 O), Zn at 2.10 Å (5 O), Sn at 2.14 Å (6 O), Zn at 2.27 Å (5 O)", "Bader_charge_e": -1.3, "electron's_potential_energy_over_the_mean_at_O_eV": -0.01, "atoms_within_3.5_Å_xyz": "O 0.00 0.00 0.00; Sn 1.21 -0.29 -1.57; Zn -1.84 -0.99 0.23; Sn 0.24 1.11 1.81; Zn -1.26 1.58 -1.03; O -0.95 -0.59 2.30; O -1.35 2.12 0.93; O 0.10 1.19 -2.51; O -2.42 -0.12 -1.53; O 2.73 0.72 -0.64; O 0.07 -1.81 -2.38; O 1.94 0.02 2.29; Zn 2.98 -0.78 0.85; O 2.59 -1.91 -0.83; O 1.42 2.75 1.26; O 0.40 -3.26 0.71"}, "cell's_gap_eV": {"r²SCAN": 1.08, "HSE06": 2.05, "DD-PBE0": 2.72, "HISS": 2.98, "HSE06, relaxed": 2.11}, "calculated_static_permittivity_in_the_correction": 15.4, "charges": [{"charge": "+1", "starting_structures": "25", "hydrogen_is": "H on metal", "hydrogen": [{"nearest_O_Å": 2.5, "its_metals": "Zn at 1.76 Å (4 O), Sn at 1.81 Å (5 O)", "Bader_charge_e": -0.43}], "from_the_chosen_site_Å": 0.65, "film's_change": {"furthest_move": "O by 0.83 Å", "move_over_0.5_Å": "5 O and 2 Zn", "bonds_broken": "3 In–O and 1 Zn–O", "bonds_made": "1 Sn–O and 3 Zn–O"}, "atoms_within_3.5_Å_xyz": "H 0.00 0.00 0.00; Zn -1.69 0.28 0.39; Sn 1.07 0.31 -1.42; O -0.86 0.07 2.34; O 0.04 -1.28 -2.29; O 0.31 -2.58 0.80; O 2.29 1.44 -0.27; O -1.23 2.30 0.89; O -2.44 0.39 -1.40; Sn 0.33 1.89 2.12; O -0.05 1.83 -2.23; O 2.56 -1.23 -0.64; Zn 2.96 -0.04 0.98; O 1.94 0.71 2.50; Zn -1.69 2.58 -1.10; In -0.21 -2.02 2.71", "H's_wavenumbers_cm⁻¹": [1672, 884, 693], "formation_energy_eV": {"r²SCAN": 2.46, "HSE06": 2.35, "DD-PBE0": 2.66, "HISS": 2.9, "HSE06, relaxed": 2.37}, "of_which_the_images'_correction_in_r²SCAN_eV": 0.08, "a_lower_form_one_hop_away": {"hop": "from H on metal to a hydroxyl", "barrier_in_r²SCAN_eV": 0.81, "formation_energy_eV": {"r²SCAN": 2.35, "HSE06": 2.18, "DD-PBE0": 2.5, "HISS": 3.0, "HSE06, relaxed": 2.21}}, "to_add_for_a_free_energy_eV": {"note": "Those two gases can't be in equilibrium together. In H₂, water sets a far lower potential for O, which wasn't calculated."}}, {"charge": "0", "starting_structures": "6, of which 6 gave electrons to the conduction band", "no_form": "r²SCAN found none here, and the hybrids weren't tried."}, {"charge": "−1", "starting_structures": "131, of which 109 gave electrons to the conduction band and 1 went to another place or bonding", "hydrogen_is": "H on metal", "hydrogen": [{"nearest_O_Å": 2.55, "its_metals": "Sn at 1.76 Å (5 O), Sn at 2.33 Å (4 O)", "Bader_charge_e": -0.43}], "trapped_electrons": {"of_the_highest_filled_level": "Sn with 4 O has 22% (and gains 1.01 e), Zn with 4 O has 8% (and gains 0.16 e)", "closest_of_those_metals": "Sn–Zn at 2.84 Å, against 3.56 in the perfect film"}, "from_the_chosen_site_Å": 0.55, "film's_change": {"furthest_move": "O by 1.74 Å", "move_over_0.5_Å": "3 O, 1 Sn and 1 Zn", "bonds_broken": "1 In–O, 1 Sn–O and 2 Zn–O", "bonds_made": "2 In–O, 1 Sn–O and 2 Zn–O"}, "atoms_within_3.5_Å_xyz": "H 0.00 0.00 0.00; Sn -0.19 0.94 1.48; Sn 0.63 0.21 -2.24; O -1.48 -0.91 1.87; O 1.50 -0.19 2.11; Zn 2.35 -0.97 0.55; O 2.49 0.48 -0.86; O -1.86 1.87 0.62; Zn -2.53 -1.30 0.08; O 1.01 2.63 0.98; O -0.32 -1.71 -2.47; Zn -2.40 1.67 -1.30; O -2.81 -0.34 -1.62", "H's_wavenumbers_cm⁻¹": [1615, 752, 712], "trapped_electrons'_Kohn–Sham_level_eV": {"r²SCAN": 0.22, "HSE06": -0.33, "DD-PBE0": -0.97, "HISS": -0.88, "HSE06, relaxed": -0.42}, "formation_energy_eV": {"r²SCAN": 6.17, "HSE06": 5.82, "DD-PBE0": 5.53, "HISS": 5.83, "HSE06, relaxed": 5.77}, "of_which_the_images'_correction_in_r²SCAN_eV": 0.07, "to_add_for_a_free_energy_eV": {"for its H, against 0.05 bar of H₂": {"100 °C": 0.31}, "note": "Those two gases can't be in equilibrium together. In H₂, water sets a far lower potential for O, which wasn't calculated."}}], "level_(+1/−1)_from_the_conduction_edge_eV": {"r²SCAN": 1.85, "HSE06": 1.74, "DD-PBE0": 1.44, "HISS": 1.47, "HSE06, relaxed": 1.7}, "that_level_with_the_lower_forms_one_hop_away_eV": {"r²SCAN": 1.91, "HSE06": 1.82, "DD-PBE0": 1.51, "HISS": 1.42, "HSE06, relaxed": 1.78}, "stable_charge_at_the_conduction_edge,_before_any_hop": {"r²SCAN": "+1", "HSE06": "+1", "DD-PBE0": "+1", "HISS": "+1", "HSE06, relaxed": "+1"}, "those_methods_agree_on_it": true, "formation_energy_of_this_site's_vacancy_with_no_H,_before_any_settling_elsewhere,_by_charge_eV": {"+2": {"r²SCAN": 2.31, "HSE06": 2.39, "DD-PBE0": 3.0, "HISS": 3.53, "HSE06, relaxed": 2.44}, "0": {"r²SCAN": 3.27, "HSE06": 3.14, "DD-PBE0": 3.16, "HISS": 3.74, "HSE06, relaxed": 3.13}}, "energy_of_filling_it_from_H₂,_for_each_H,_with_electrons_at_the_conduction_edge_eV": {"from charge 0 to +1": {"r²SCAN": -0.8, "HSE06": -0.8, "DD-PBE0": -0.51, "HISS": -0.84, "HSE06, relaxed": -0.76}, "from charge +2 to +1": {"r²SCAN": 0.15, "HSE06": -0.05, "DD-PBE0": -0.34, "HISS": -0.63, "HSE06, relaxed": -0.06}}, "notes": ["At charge +1, the film doesn't go back once the defect is undone, but in r²SCAN stays 0.16 eV over where it began.", "At charge −1, in r²SCAN, the highest filled level lies over the conduction edge or within 0.3 eV of it, so in a larger cell the band may take its electrons.", "At charge −1, a start in which the vacancy or its H went to another place or bonding lay 0.8 eV lower in the search."], "note_on_the_runs": "A run of rough relaxations has up to four, with the time of all and the steps of the longest.", "run_times": ["rough r²SCAN relaxations of a search, in our DFT code, 72 runs (150 atoms): 69 to 1,812 s each on 4 vCPUs (AMD EPYC, AMD EPYC 9755, Intel Xeon).", "relaxations with a learned potential, and not DFT, 2 runs (150 atoms): 4 to 7 s each on one shared H100.", "r²SCAN relaxation and single point, in our DFT code, 5 runs (150 atoms): 129 to 626 s each on 8 vCPUs (AMD EPYC, AMD EPYC 9755, Intel Xeon).", "single points in HSE06, DD-PBE0, HISS, with the search for lower states, in our DFT code, 4 runs (150 atoms): 36 to 51 s each on one H100.", "HSE06 relaxation and single point, in our DFT code, 4 runs (150 atoms): 20 to 24 s each on one H100.", "r²SCAN force constants by finite differences, in our DFT code, 3 runs (150 atoms): 197 to 240 s each on 8 vCPUs (AMD EPYC 9755).", "the molecule O₂ in each method, in our DFT code (2 atoms): 44 s on one H200.", "the molecule H₂ in each method, in our DFT code (2 atoms): 56 s on one H200.", "single points in r²SCAN, HSE06, DD-PBE0, HISS, with the search for lower states, in our DFT code (150 atoms): 2,553 s on 32 vCPUs (AMD EPYC).", "single points in HSE06, with the search for lower states, in our DFT code (150 atoms): 931 s on 32 vCPUs (AMD EPYC 9755)."]}